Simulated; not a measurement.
{"formula": "SrBi6O4(PO4)4", "space_group": "P-1", "property": "point defect", "of": {"defect": "Sr vacancy"}, "method": {"name": "r²SCAN supercell at one k-point, searched from several starting structures in PBEsol, corrected for its size, and set against HSE06's band edges", "program": "VASP 6.6.1, with our DFT code for the band edges and the permittivity, and pydefect 0.10.1 for the correction", "known_error": "This sort of defect wasn't checked systematically, but donors' levels deeper than 0.1 eV were 0.4 eV from measured ones on average, and anion vacancies' 0.6 eV, and localised holes were up to 0.8 eV too deep; formation energies were 0.5 eV off for Schottky and Frenkel pairs, nearly all in halides, and a like calculation of neutral oxygen vacancies was 0.8 eV off."}, "notes": ["Charges from +4 to −2 were calculated, in a supercell of 93 atoms whose images lie 10.1 Å apart. There, at one mean-value k-point, away from Γ, VASP relaxed 43 defect structures with PBEsol, and then, with r²SCAN, the best at each charge that the defect held. A relaxation stops, often at its first step in the second functional, once it is predicted to gain under 4 meV more in the first or 8 meV in the second, and that gain is counted. One that runs out of steps may have up to 50 meV left. The size correction (after Kumagai and Oba) uses a static permittivity of 17 to 58 by axis.", "The remaining notes are on the crystal's structure and ground state.", "With spin–orbit coupling a gap in r²SCAN is usually too narrow, so it needn't be nearer the real one than the gap without."], "caution": "Some of these results are doubtful; see the notes after them.", "values": {"host_band_gap_eV": 4.93, "stable_charges": null, "transition_levels": [{"charges": "+2/+1", "above_valence_band_eV": null, "below_conduction_band_eV": null}, {"charges": "+1/-1", "above_valence_band_eV": null, "below_conduction_band_eV": null}, {"charges": "-1/-2", "above_valence_band_eV": null, "below_conduction_band_eV": null}], "formation_energy_with_fermi_level_at_valence_band_top_eV": {"+2": null, "+1": null, "0": 3.68, "-1": 4.16, "-2": 5.2}, "formation_energy_with_fermi_level_in_mid_gap_eV": 0.26, "growth_for_these_energies": {"favours_the_defect": "most", "chemical_potentials_from_elements_at_0_K_eV": {"Sr": -7.4}, "in_equilibrium_with": ["O₂ gas at 1000 K and 1 bar", "solid Bi₃O₃(PO₄) (structure by analogy)", "solid BiPO₄ from the Materials Project"]}, "opposite_growth": {"chemical_potentials_from_elements_at_0_K_eV": {"Sr": -5.13}, "in_equilibrium_with": ["elemental Bi", "solid Sr₃(PO₄)₂ from the Materials Project", "solid Bi₁₅O₂₁(PO₄) from the Materials Project"], "adds_to_formation_energy_eV": 2.27}, "unpaired_electrons": {"+2": null, "+1": null, "-1": 1, "-2": 0}, "capture_of_a_carrier": {"charge_before": -1, "captures": "electron", "zero_phonon_line_eV": 3.89, "relaxation_energy_eV": 1.47, "mean_phonon_energy_meV": 66, "huang_rhys_factor": null, "classical_barrier_to_nonradiative_capture_eV": 1.0, "emission_peak_if_radiative_eV": 2.42, "emission_width_at_300_K_eV": 0.79}}, "structure": {"cell": {"a": 6.979, "b": 7.625, "c": 9.215, "alpha": 107.25, "beta": 93.22, "gamma": 112.18}, "sites": [["Sr", "1a", 0, 0, 0], ["Bi", "2i", 0.1941, 0.6954, 0.6731], ["Bi", "2i", 0.3322, 0.1262, 0.5102], ["Bi", "2i", 0.4352, 0.7892, 0.0837], ["P", "2i", 0.0475, 0.2684, 0.7581], ["P", "2i", 0.3456, 0.3982, 0.2576], ["O", "2i", 0.0477, 0.7891, 0.4142], ["O", "2i", 0.1228, 0.8269, 0.1556], ["O", "2i", 0.1288, 0.261, 0.2782], ["O", "2i", 0.1493, 0.5005, 0.8333], ["O", "2i", 0.2123, 0.1779, 0.76], ["O", "2i", 0.3226, 0.9057, 0.9011], ["O", "2i", 0.353, 0.3261, 0.0844], ["O", "2i", 0.3737, 0.6196, 0.314], ["O", "2i", 0.4449, 0.9702, 0.6343], ["O", "2i", 0.4805, 0.6218, 0.6457]], "relaxed_in": "r²SCAN", "starting_structure": "a measured one from the Crystallography Open Database"}, "ground_state": {"method": "r²SCAN", "program": "our DFT code", "energy_above_hull_meV_per_atom": 0, "magnetic_order": "none"}, "notes_on_the_results": {"notes": ["Aligned by the mean electrostatic potential, HSE06's valence-band top lies 0.61 eV below r²SCAN's, and its conduction-band bottom 0.21 eV above r²SCAN's, whose gap is 4.11 eV with the supercell's settings. These values leave out spin–orbit coupling, which narrows the ground state's gap by 0.55 eV. Unless it is said below, a deep level stays put while those edges move, so its depth changes by that edge's shift.", "The level (+1/−1) isn't settled, since if the localised hole comes out too deep, it comes out too near the valence band. At the level (−1/−2) the hole is localised on a pair of O that were 2.51 Å apart. Its energy is taken from the orbital that it empties, in the distorted cell with that orbital filled, since r²SCAN would spread it out, and moves with the valence-band top from r²SCAN to HSE06.", "At a charge of −2, its 8 nearest O (at first 2.52 to 2.74 Å away) move about 0.1 Å outwards. At a charge of +1, with one unpaired electron and 85% of the atoms' spin on two O, one O atom nearby moves 1.8 Å, and then has 1 O at 1.35 Å. At a charge of +2, one O atom nearby moves 2.5 Å, into the empty site, and then has 2 O at 1.47 Å. At a charge of −1 the defect has the localised hole. It is shared by two O, which close from 2.51 to 2.32 Å and hold 65% and 26% of its orbital.", "At a charge of 0 it or the atoms near it can rearrange, but the best such structure that was found misses being stable by 0.02 eV where it comes nearest: one O atom nearby moves 2.1 Å towards the site, and then has 1 P at 1.51 Å, while one other O atom moves 1.9 Å, and two O have formed a bond of 1.50 Å.", "At a charge of −1 the defect can capture an electron from the conduction-band bottom, which frees 3.89 eV. The atoms then move, by 5.9 amu^½ Å in mass-weighted distance, and give 1.47 eV to phonons, so the emission peaks at 2.42 eV. Of that relaxation, 0.37 eV is the correction for the cell's size, mostly for the ions' polarisation beyond it. The motion and its forces are only those within the cell. By the forces that set off that motion, the phonons' mean energy is 66 meV, and so the Huang–Rhys factor is 22. That makes the band 0.74 eV wide at half its height in the cold, and 0.79 eV at 300 K. The two states' parabolas cross 1.00 eV up, which is the classical barrier to capture without light. Any error in HSE06's gap passes into these energies. Stiff modes rule the phonons' mean energy, and far softer ones the atoms' motion, so that Huang–Rhys factor can't be trusted. The electron is taken from its band's edge, though by this method it first traps itself in this crystal, by 0.78 eV, which would lower the zero-phonon line by as much. In our tests in GaN, this method's emission peaks were 0.15 to 0.9 eV too low.", "At a charge of 0 at least one starting structure didn't settle, or rearranged the whole cell, and is left out. At a charge of 0 or above, the vacancy's holes can bond the anions around it in many ways. So further starting structures brought those anions together, or moved one towards the empty site. The most promising new structures, if any, were also relaxed in r²SCAN, and count where it finds them clearly lower. A still lower one isn't ruled out.", "This method gives each carrier all of its band edge's move from r²SCAN to HSE06, or none of it, though a carrier may really take a part. That leaves the list of stable charges and the levels (+2/+1) and (+1/−1) unsettled.", "These further numbers aren't settled. A state at a charge of +4 isn't counted, since this method can't put a further, loosely held hole on the same footing as the trapped first one. With the Fermi level at (+2/+1), the uncounted state at a charge of +4 lies 0.26 eV below the two that cross there. With the Fermi level at (+1/−1), the uncounted state at a charge of +4 lies 0.23 eV below the two that cross there. That leaves the same results unsettled.", "With the Fermi level at the valence-band top, Bi on Sr's site and a distant vacancy of Bi together seem to cost less, so there this vacancy may turn into such a pair. By this method a hole also traps itself in the perfect crystal, by 0.52 eV, so no more than the rest of its depth binds it to the defect.", "O₂ is taken as no richer than at 1000 K and 1 bar, and all else is at 0 K. With the Fermi level less than 2.34 eV below the conduction-band bottom its energy is below zero, so it would form until it had pushed the Fermi level back.", "By this method, the last hole at a charge of +2 is bound hardly more deeply, if at all, than one that traps itself in the perfect crystal, which gains 0.52 eV with its self-interaction avoided. So it may belong or pass to the host, and that charge may not be stable. Only the nearest neighbours are listed, so longer bonds may be left out. In such a compound of Bi, HSE06's gap may be too wide as well as too narrow, and the levels' depths err with it. The edges' error also passes into the formation energies of charged states, and of those with a shallow or localised carrier.", "Separate calculations, on this crystal or similar ones, suggest that, at a charge of +2 or +1, the vacancy may have a lower structure than this search found. So the values that this is estimated to change most aren't given, and others may be off by some tenths of an eV. The other values and notes are for the structures that were found, which may persist behind a barrier that wasn't calculated.", "The remaining notes are on the crystal's structure and ground state.", "Without spin–orbit coupling, a wide gap in r²SCAN of an oxide of Bi is typically within about 10% of the measured edge of absorption."]}, "run_times": {"this_property": ["Our DFT code, r²SCAN single point (31 atoms, 24 k-points): 7 s on 16 vCPUs (AMD EPYC).", "Our DFT code, HSE06 single point with band energies (31 atoms, 18 k-points, bands at 4 k-points): 3.6 min on 16 vCPUs (AMD EPYC).", "Our DFT code, r²SCAN single point with band energies (31 atoms, 60 k-points, bands at 4 k-points): 19 s on 16 vCPUs (AMD EPYC).", "Our DFT code, r²SCAN DFPT Γ-point phonons, permittivity and Born charges with their ground state (31 atoms, 24 k-points, further k-points of its own for the field's response): 2.0 min on 16 vCPUs (AMD EPYC).", "pydefect, finite-size charge corrections, 46 runs: 2 to 6 s each on 4 vCPUs (AMD EPYC), summing to 2.1 min.", "Its runs, timed or not, include those on the perfect crystal, and any on an element, but not those behind its hull of competing phases."]}}